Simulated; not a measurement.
{"formula": "CaHfPd2", "space_group": "P4/mmm", "property": "optical response and colour of a metal", "method": {"name": "r²SCAN", "program": "dft", "known_error": "In our tests on 21 metals, its reflectance near 633 nm missed the measured one by 4 percentage points in the median, but by 19 to 28 in copper, TiN and AuAl₂, and in an earlier test by 38 in VN."}, "notes": ["The spectrum is that of independent particles, without local fields or spin–orbit coupling. The free electrons' damping isn't calculated, but taken as 0.1 eV. The transitions between bands are smeared by 0.1 eV, and their lifetimes, which would smooth peaks and dips, are left out.", "A reflectance is a flat surface's at normal incidence, and the colour is that of its mirror reflection in daylight. They and ε are means over polarisations. The film is free-standing and has that mean ε, and the sunlight is AM1.5G. The sphere is far smaller than the wavelength, and a value for a range is a mean over photon energy.", "The lowest plasmon is taken as the first energy at which ε₁ rises through zero with an ε₂ under 2, or under 5 if that zero is sharp. The strongest peak of energy loss can lie far higher. Over 8 eV ε₁ often grazes zero, so the plasmon can be many eV wide, and another zero could have counted. Its energy hasn't been tested against measurement."], "values": {"unscreened_plasma_energy_of_free_electrons_eV": 4.91, "least_unscreened_plasma_energy_over_polarisations_eV": 4.36, "polarisation_of_plasmon_and_onset": "across c", "lowest_plasmon_eV": 11.31, "interband_onset_eV": null, "reflectance_percent": {"450 nm": 39, "550 nm": 48, "633 nm": 62, "650 nm": 64}, "permittivity_at_633_nm": {"ε1": -5.9, "ε2": 8.3}, "interband_ε2": {"0.5 eV": 38, "0.75 eV": 38, "1 eV": 41, "1.25 eV": 22, "1.5 eV": 14, "2 eV": 7.7, "3 eV": 6.4, "5 eV": 11}, "plasmonic_quality_−ε1/ε2_at_633_nm": 0.71, "colour_CIELAB": {"L*": 76, "a*": 8, "b*": 13, "C*": 16}, "sunlight_absorbed_by_an_opaque_piece_percent": 39, "daylight_through_a_10_nm_film_percent": 47, "width_of_hyperbolic_range_eV": 0.0, "absorption_of_a_small_sphere_in_water_um2_per_um3": {"400 to 700 nm": 31, "700 to 1350 nm": 5.2}, "mean_interband_ε2_from_800_to_2500_nm": 31}, "structure": {"cell": {"a": 3.358, "c": 7.178}, "sites": [["Ca", "1a", 0, 0, 0], ["Hf", "1b", 0, 0, 0.5], ["Pd", "2h", 0.5, 0.5, 0.2966]], "relaxed_in": "r²SCAN", "starting_structure": "a calculated one from the Open Quantum Materials Database"}, "ground_state": {"method": "r²SCAN", "program": "dft", "energy_above_hull_meV_per_atom": 0, "magnetic_order": "none"}, "notes_on_the_results": {"notes": ["The free electrons' plasma energy is 4.91 eV (5.2 across c and 4.4 along c). The plasmon is given for light polarised across c, where the crystal conducts best. That polarisation's ε₁ first rises through zero at 3.09 eV, but with an ε₂ of 5.4 that is too damped to count as a plasmon. The lowest zero that is sharp, or has little loss, is the plasmon at 11.31 eV.", "Up to 8 eV, the mean ε₂ of the transitions between bands has local peaks of 42 at 0.9 eV and 12 at 5.1 eV. For light polarised across c, the ε₂ of the transitions between bands is already over 1 at 0.3 eV, the lowest energy that is looked at, so no onset is given. A clear window, in which it stays under 1 just above the plasmon, is looked for only where the plasmon lies under 5 eV.", "At 633 nm, by axis, ε is −8.4 + 6.3i across c and −0.78 + 12i along c. Depending on the polarisation, it reflects 70% across c and 47% along c, a contrast of 23 points.", "Between 0.5 and 5 eV, a small sphere of it in water absorbs with its most prominent peak at 3.19 eV, where its cross-section for each volume is 43 μm² per μm³ and ε is −0.56 + 6.2i for the polarisation that absorbs most. The sphere's plasmon needs ε₁ near −3.5 and a small ε₂.", "From 5.17 eV to 5.56 eV, ε₁ is negative for one polarisation and positive for another, and that is the widest of several such stretches. But to count as hyperbolic it has to be larger in size than ε₂ in both, and no such range is 0.05 eV wide. Within that stretch it comes nearest at 5.32 eV, where ε is −1.0 + 9.4i across c and 3.3 + 8.9i along c."]}, "run_times": {"this_property": ["r²SCAN single point with independent-particle optics (4 atoms, 726 k-points, 44 empty bands, k·p interpolation between the k-points): 4.8 min on 4 vCPUs (AMD EPYC)."]}}